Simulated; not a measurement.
{"formula": "CsDyS2", "space_group": "P6_3/mmc", "property": "lattice thermal conductivity", "of": {"temperature_K": 600}, "method": {"name": "the phonons' Boltzmann equation with three-phonon, four-phonon and isotope scattering, and wave-like tunnelling between branches, on forces from r²SCAN+rVV10", "program": "Our DFT code, phono3py 4.13 and FourPhonon 1.3, with our own scripts for the force constants", "known_error": "In our test of r²SCAN near 300 K on 44 crystals that are bonded in three dimensions, it lay typically 13% above single crystals' measured values and 50% above polycrystals', and one in ten was off by a factor of 2."}, "notes": ["The crystal is taken as perfectly ordered, and any mixing of its elements on one kind of site, as in a solid solution, would usually lower the conductivity, and greatly if their masses differ widely.", "The conductivity is a mean over directions, for the perfect lattice as it is at 0 K, whether or not that survives to this temperature.", "The force constants were fitted to the forces in 78 randomly displaced supercells, with Born charges found by perturbation theory in our DFT code with r²SCAN.", "The strongest bonds set the cubic forces' share, which says little of a loosely held atom.", "The carriers' medians are weighted by the heat that each mode carries, and that of the free path needn't be the product of the other two. These medians follow whichever modes still carry the heat, so more scattering can raise them.", "Branches are counted from the lowest at each wavevector.", "The phonons' mesh has 1,445 wavevectors, and a listed mode's share of the heat is that of all its equivalent wavevectors together. The modes nearest Γ also stand for the longer waves that the mesh misses, so their shares, and those of the lowest frequencies, depend on the mesh. The four-phonon rates are sampled at random, so the lifetime and share of a mode that is scattered mostly that way can be far off.", "Tunnelling between branches is in the conductivity, and is left out of the shares of the heat and of the medians.", "The 4f levels of Dy, which scatter phonons and hold heat in a real crystal, are left out.", "Wavevectors q are in the reciprocal axes of the conventional cell.", "Our tests of these vibrations against measurement had no crystal with a partly filled 4f shell in the core.", "The remaining notes are on the crystal's structure and ground state.", "Dy is calculated as trivalent, with its 4f electrons held in the core, so their moment and levels are left out. Its PAW file is pslibrary's, regenerated with an added f projector that was set by agreement with VASP.", "The gap in r²SCAN+rVV10 is usually too narrow, but the 4f levels that are left out, above all Pr's and Tb's, can really lie inside a wide gap, and make the real one narrower still."], "caution": "Some of these results are doubtful; see the notes after them.", "structure": {"cell": {"a": 4.051, "c": 16.008}, "sites": [["Cs", "2c", "1/3", "2/3", 0.25], ["Dy", "2a", 0, 0, 0], ["S", "4f", "1/3", "2/3", 0.5916]], "relaxed_in": "r²SCAN+rVV10", "starting_structure": "a calculated one from the Materials Project"}, "values": {"conductivity_W_per_m_K": 1.9, "conductivity_by_axis_W_per_m_K": {"a": 2.2, "b": 2.2, "c": 1.3}, "isotopically_pure_conductivity_W_per_m_K": 1.9, "conductivity_in_100_nm_grains_W_per_m_K": 1.5, "conductivity_by_axis_within_one_100_nm_grain_W_per_m_K": {"a": 1.8, "b": 1.8, "c": 0.94}, "frequency_below_which_heat_is_carried_in_100_nm_grains_cm-1": {"50%": 57, "90%": 112}, "percent_of_heat_by_the_lowest_three_branches_in_100_nm_grains": 41, "lattice_thermal_diffusivity_mm2_per_s": 1.3, "isochoric_heat_capacity_MJ_per_m3_K": 1.44, "heat_carriers": {"median_free_path_nm": 12, "median_speed_km_per_s": 2.0, "median_lifetime_ps": 6.4, "percent_of_heat_capacity_that_carries_half_the_heat": 2.4}, "frequency_below_which_heat_is_carried_cm-1": {"50%": 49, "90%": 107}, "percent_of_heat_by_frequency_cm-1": {"0 to 20": 12, "20 to 40": 27, "40 to 60": 23, "60 to 80": 13, "80 to 100": 12, "100 to 120": 7, "120 to 140": 1, "over 140": 5}, "percent_of_heat_by_branch": {"1": 13, "2": 18, "3": 19, "4": 6, "5": 7, "6": 3, "7 to 24": 34}, "modes_that_carry_the_most_heat": [{"branch": 3, "at": "q = (1/17, 0, 0)", "equivalent_wavevectors": 6, "frequency_cm-1": 22, "speed_km_per_s": 3.9, "lifetime_ps": 48, "percent_of_heat": 6.1}, {"branch": 2, "at": "q = (1/17, 0, 1/5)", "equivalent_wavevectors": 12, "frequency_cm-1": 17, "speed_km_per_s": 2.3, "lifetime_ps": 52, "percent_of_heat": 3.8}, {"branch": 3, "at": "q = (1/17, 0, 1/5)", "equivalent_wavevectors": 12, "frequency_cm-1": 28, "speed_km_per_s": 3.9, "lifetime_ps": 14, "percent_of_heat": 2.9}, {"branch": 2, "at": "q = (1/17, 0, 0)", "equivalent_wavevectors": 6, "frequency_cm-1": 13, "speed_km_per_s": 2.2, "lifetime_ps": 67, "percent_of_heat": 2.8}, {"branch": 3, "at": "q = (0, 0, 1/5)", "equivalent_wavevectors": 2, "frequency_cm-1": 17, "speed_km_per_s": 4.2, "lifetime_ps": 62, "percent_of_heat": 2.2}, {"branch": 1, "at": "q = (1/17, 0, 1/5)", "equivalent_wavevectors": 12, "frequency_cm-1": 16, "speed_km_per_s": 2.2, "lifetime_ps": 24, "percent_of_heat": 1.6}, {"branch": 5, "at": "q = (1/17, 0, 2/5)", "equivalent_wavevectors": 12, "frequency_cm-1": 40, "speed_km_per_s": 3.8, "lifetime_ps": 8.8, "percent_of_heat": 1.3}, {"branch": 2, "at": "q = (1/17, 0, 2/5)", "equivalent_wavevectors": 12, "frequency_cm-1": 24, "speed_km_per_s": 2.3, "lifetime_ps": 22, "percent_of_heat": 1.2}], "heat_capacity_weighted_anharmonic_linewidth_percent_of_frequency": 3.8, "cubic_forces_at_classical_thermal_displacements_percent_of_harmonic": 27, "four_phonon_percent_of_heat_carrying_phonons_scattering": 17, "tunnelling_percent_of_conductivity": 6}, "ground_state": {"method": "r²SCAN+rVV10", "program": "our DFT code", "energy_above_hull_meV_per_atom": 0, "magnetic_order_without_4f_moments": "none"}, "notes_on_the_results": {"notes": ["The conductivity would be 26% higher without four-phonon scattering, and 5% lower in the relaxation-time approximation.", "Our own correction for the longest sound waves, which phono3py's mesh samples poorly, gives 8% of the conductivity.", "The grains' walls are taken to scatter every phonon. The conductivity in grains includes 0.11 W/(m K) of tunnelling, which was calculated again with the walls' scattering added to the modes' widths. The values by axis within one grain include tunnelling.", "Tunnelling isn't calculated again for the mean values without four-phonon scattering and with one isotope of each element, but is held at 0.10 W/(m K).", "By the fitted force constants, the lowest optical mode at Γ is 38 cm⁻¹, moving the atoms mostly perpendicular to c, with 79% of its kinetic energy on Dy and 21% on S; and the lowest mode of the waves that double the cell, at A, is 23 cm⁻¹, moving the atoms mostly perpendicular to c, with 51% of its kinetic energy on Dy, 32% on Cs and 18% on S. Under 40 cm⁻¹ the fit can be off by tens of cm⁻¹, and can hide a weak instability. A mode can be low because its atoms are heavy, so these shares needn't show which atom is held most loosely.", "A separate calculation of its harmonic spectrum, by frozen waves, found no imaginary mode at its own wavevectors."]}, "run_times": {"this_property": ["Drawing of randomly displaced supercells: 1 s on 4 vCPUs (AMD EPYC).", "Our DFT code, r²SCAN+rVV10 single point, 56 runs: from 7 s (40 atoms, 4 k-points) to 24 s (40 atoms, 24 k-points) on 16 vCPUs (AMD EPYC), summing to 9.6 min.", "Our DFT code, r²SCAN+rVV10 single point, 26 runs: from 12 s (24 atoms, 8 k-points) to 23 s (32 atoms, 6 k-points) on 4 vCPUs (AMD EPYC), summing to 7.3 min.", "Our DFT code, r²SCAN DFPT permittivity and Born charges with their ground state (8 atoms, 72 k-points, 72-point k-mesh for the field's response in a reduced basis, 200-point k-mesh for the sum of the electric susceptibility): 1.9 min on 4 vCPUs (AMD EPYC).", "phono3py and FourPhonon, phonon Boltzmann transport with three-phonon scattering and randomly sampled four-phonon processes, after a fit of force constants to given forces (8 atoms, 1,445 three-phonon q-points): 4.1 min on 16 vCPUs (AMD EPYC).", "Together these used 4.3 vCPU-hours."]}}